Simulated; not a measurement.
{"formula": "BaCa3Si10O6N12", "space_group": "P1", "property": "dielectric response", "method": {"name": "r²SCAN perturbation theory, at 0 K", "program": "dft", "known_error": "In our tests against measurements, in r²SCAN, electronic permittivities of main-group and closed-shell compounds were typically 4% too high (65 crystals), and static ones under 20 were 4% off (85, mostly measured at room temperature)."}, "notes": ["The indices and the reflectance, at normal incidence, hold well below the gap and above the vibrations, and the polarisability is by Clausius and Mossotti's relation. A single permittivity is a mean over directions, and the single index and the reflectance follow from the mean electronic permittivity. The principal indices are listed lowest first, and the birefringence is their spread.", "Tensors have x along a and y in the plane of a and b, and a Born tensor is that of the atom at its site's listed position, with a row for each direction of the field. An element's sites are numbered in the structure's order.", "The listed frequencies are harmonic, at Γ and transverse, with each degenerate set given once. Stability away from Γ wasn't calculated.", "The static permittivity is for a cell that keeps its shape, so it leaves out any part from a piezoelectric strain.", "The remaining notes are on the crystal's structure and ground state.", "The gap in r²SCAN is typically 20 to 30% too narrow, by our tests."], "structure": {"cell": {"a": 4.841, "b": 7.093, "c": 12.474, "alpha": 73.11, "beta": 84.8, "gamma": 70.55}, "sites": [["Ba", "1a", 0.0068, 0.0006, 0.0006], ["Ca", "1a", 0.242, 0.5839, 0.5282], ["Ca", "1a", 0.5961, 0.9045, 0.5269], ["Ca", "1a", 0.9112, 0.2688, 0.4844], ["Si", "1a", 0.092, 0.6381, 0.2512], ["Si", "1a", 0.0998, 0.9005, 0.7291], ["Si", "1a", 0.2813, 0.316, 0.1203], ["Si", "1a", 0.2917, 0.4474, 0.8629], ["Si", "1a", 0.4733, 0.8647, 0.2696], ["Si", "1a", 0.4804, 0.151, 0.7097], ["Si", "1a", 0.6568, 0.5675, 0.1193], ["Si", "1a", 0.6676, 0.6975, 0.8622], ["Si", "1a", 0.8533, 0.1107, 0.2515], ["Si", "1a", 0.8602, 0.3809, 0.7306], ["O", "1a", 0.091, 0.8928, 0.5996], ["O", "1a", 0.0913, 0.5083, 0.3804], ["O", "1a", 0.4345, 0.7938, 0.4035], ["O", "1a", 0.4343, 0.2217, 0.5737], ["O", "1a", 0.775, 0.1112, 0.3797], ["O", "1a", 0.7777, 0.5247, 0.6017], ["N", "1a", 0.0171, 0.532, 0.1528], ["N", "1a", 0.0267, 0.6979, 0.8271], ["N", "1a", 0.2104, 0.1022, 0.2149], ["N", "1a", 0.2241, 0.3403, 0.7592], ["N", "1a", 0.2614, 0.2997, 0.9897], ["N", "1a", 0.419, 0.6869, 0.2119], ["N", "1a", 0.4397, 0.9093, 0.7579], ["N", "1a", 0.5575, 0.7187, 0.9885], ["N", "1a", 0.6349, 0.481, 0.8286], ["N", "1a", 0.6251, 0.3173, 0.1519], ["N", "1a", 0.8176, 0.8844, 0.2308], ["N", "1a", 0.8315, 0.1348, 0.7405]], "relaxed_in": "r²SCAN", "starting_structure": "a calculated one from the Materials Project"}, "values": {"static_permittivity": 11.0, "electronic_permittivity": 3.66, "ionic_permittivity": 7.31, "refractive_index": 1.91, "principal_refractive_indices": [1.892, 1.91, 1.938], "birefringence": 0.046, "reflectance_below_the_gap": 0.098, "electronic_polarisability_Å3_per_formula_unit": 43.4, "static_permittivity_tensor": [[13.4, -1.6, 0.47], [-1.6, 10.9, -0.35], [0.47, -0.35, 8.62]], "electronic_permittivity_tensor": [[3.72, 0.05, -0.03], [0.05, 3.67, 0], [-0.03, 0, 3.59]], "born_charges_e": [{"site": "Ba", "mean": 2.67, "tensor": [[2.6, 0.02, -0.04], [0.01, 3.0, 0], [-0.07, 0, 2.41]]}, {"site": "Ca1", "mean": 2.52, "tensor": [[2.28, 0.28, -0.09], [0.27, 2.39, -0.17], [-0.12, -0.18, 2.88]]}, {"site": "Ca2", "mean": 2.52, "tensor": [[2.28, 0.26, -0.07], [0.24, 2.41, 0.2], [-0.05, 0.21, 2.87]]}, {"site": "Ca3", "mean": 2.58, "tensor": [[2.32, 0.37, -0.06], [0.4, 2.49, 0], [-0.08, 0, 2.94]]}, {"site": "Si1", "mean": 3.25, "tensor": [[3.28, 0.03, -0.06], [0, 3.21, 0.21], [-0.04, 0.11, 3.26]]}, {"site": "Si2", "mean": 3.17, "tensor": [[3.34, -0.01, -0.05], [0.03, 3.25, -0.27], [-0.02, -0.2, 2.93]]}, {"site": "Si3", "mean": 3.19, "tensor": [[3.32, 0.09, -0.1], [0.04, 3.15, -0.03], [0.01, 0.12, 3.12]]}, {"site": "Si4", "mean": 3.18, "tensor": [[3.28, 0.08, 0.04], [0.06, 3.06, 0.03], [-0.05, -0.1, 3.21]]}, {"site": "Si5", "mean": 3.26, "tensor": [[3.45, -0.01, 0.07], [-0.01, 3.13, -0.01], [0.05, 0, 3.21]]}, {"site": "Si6", "mean": 3.1, "tensor": [[3.34, 0, -0.06], [-0.01, 3.26, 0.01], [-0.08, 0.01, 2.7]]}, {"site": "Si7", "mean": 3.19, "tensor": [[3.29, -0.11, -0.09], [-0.06, 3.18, 0.04], [0.01, -0.11, 3.1]]}, {"site": "Si8", "mean": 3.18, "tensor": [[3.27, -0.1, 0.04], [-0.08, 3.08, -0.03], [-0.05, 0.11, 3.2]]}, {"site": "Si9", "mean": 3.24, "tensor": [[3.28, -0.05, 0], [-0.06, 3.21, -0.23], [-0.07, -0.1, 3.25]]}, {"site": "Si10", "mean": 3.18, "tensor": [[3.34, 0, -0.06], [-0.04, 3.27, 0.28], [-0.03, 0.2, 2.93]]}, {"site": "O1", "mean": -2.06, "tensor": [[-1.8, -0.04, -0.05], [-0.07, -1.91, -0.28], [-0.08, -0.28, -2.47]]}, {"site": "O2", "mean": -2.11, "tensor": [[-1.63, -0.28, 0.11], [-0.3, -1.69, 0.35], [0.13, 0.32, -3.02]]}, {"site": "O3", "mean": -2.17, "tensor": [[-1.76, -0.27, 0.11], [-0.28, -1.6, 0], [0.14, 0, -3.15]]}, {"site": "O4", "mean": -2.05, "tensor": [[-1.76, -0.03, -0.03], [-0.02, -1.99, 0.01], [-0.04, 0.01, -2.4]]}, {"site": "O5", "mean": -2.12, "tensor": [[-1.6, -0.24, 0.1], [-0.23, -1.74, -0.39], [0.14, -0.37, -3.02]]}, {"site": "O6", "mean": -2.06, "tensor": [[-1.8, -0.03, -0.04], [0.02, -1.91, 0.29], [-0.03, 0.29, -2.48]]}, {"site": "N1", "mean": -2.5, "tensor": [[-2.85, 0.09, -0.28], [0.12, -2.74, -0.55], [-0.36, -0.47, -1.92]]}, {"site": "N2", "mean": -2.51, "tensor": [[-2.88, 0.13, 0.33], [0.14, -2.68, 0.57], [0.36, 0.5, -1.97]]}, {"site": "N3", "mean": -2.47, "tensor": [[-2.82, 0.11, 0.22], [0.11, -2.59, 0.65], [0.23, 0.55, -1.99]]}, {"site": "N4", "mean": -2.46, "tensor": [[-2.77, 0.15, -0.18], [0.16, -2.56, -0.65], [-0.18, -0.53, -2.04]]}, {"site": "N5", "mean": -2.43, "tensor": [[-2.02, -0.23, 0.04], [-0.32, -2.09, 0.03], [0.07, 0.04, -3.17]]}, {"site": "N6", "mean": -2.47, "tensor": [[-2.82, -0.07, 0.21], [-0.08, -2.59, -0.66], [0.22, -0.56, -1.99]]}, {"site": "N7", "mean": -2.45, "tensor": [[-2.77, -0.13, -0.21], [-0.13, -2.55, 0.64], [-0.19, 0.53, -2.03]]}, {"site": "N8", "mean": -2.42, "tensor": [[-2.03, 0.21, 0.04], [0.3, -2.08, -0.05], [0.07, -0.05, -3.16]]}, {"site": "N9", "mean": -2.51, "tensor": [[-2.89, -0.11, 0.34], [-0.13, -2.68, -0.57], [0.38, -0.5, -1.96]]}, {"site": "N10", "mean": -2.5, "tensor": [[-2.85, -0.09, -0.29], [-0.11, -2.73, 0.56], [-0.36, 0.48, -1.91]]}, {"site": "N11", "mean": -2.48, "tensor": [[-2.8, 0, 0.23], [0.01, -2.91, -0.01], [0.2, 0, -1.72]]}, {"site": "N12", "mean": -2.48, "tensor": [[-2.8, 0.01, -0.13], [0.01, -3.03, 0], [-0.12, -0.01, -1.6]]}], "infrared_active_frequencies_cm-1": [59, 73, 82, 93, 107, 110, 129, 150, 165, 188, 195, 197, 202, 218, 222, 233, 243, 248, 250, 261, 266, 273, 274, 282, 293, 294, 319, 323, 340, 348, 359, 369, 370, 376, 384, 387, 395, 398, 404, 414, 422, 427, 431, 434, 435, 442, 447, 461, 468, 506, 511, 524, 541, 550, 558, 579, 587, 588, 616, 658, 663, 666, 676, 708, 767, 819, 825, 835, 840, 843, 858, 862, 864, 871, 883, 905, 910, 915, 922, 927, 931, 933, 939, 946, 954, 963, 985, 997, 1004, 1021, 1086, 1136, 1209], "permittivity_that_each_adds": [0.58, 0.72, 0.85, 0.36, 0.5, 0.32, 0.1, 0.02, 0.14, 0.01, 0.0, 0.04, 0.04, 0.07, 0.04, 0.01, 0.02, 0.1, 0.11, 0.04, 0.01, 0.01, 0.06, 0.09, 0.05, 0.16, 0.03, 0.04, 0.03, 0.05, 0.0, 0.04, 0.03, 0.0, 0.14, 0.08, 0.08, 0.01, 0.03, 0.07, 0.15, 0.0, 0.04, 0.28, 0.03, 0.05, 0.04, 0.02, 0.01, 0.02, 0.04, 0.0, 0.02, 0.04, 0.02, 0.0, 0.0, 0.01, 0.01, 0.0, 0.0, 0.0, 0.0, 0.01, 0.0, 0.05, 0.14, 0.24, 0.15, 0.11, 0.07, 0.0, 0.0, 0.09, 0.02, 0.08, 0.09, 0.05, 0.05, 0.03, 0.02, 0.03, 0.03, 0.02, 0.0, 0.0, 0.0, 0.1, 0.0, 0.0, 0.01, 0.0, 0.02], "other_optical_frequencies_cm-1": [], "highest_polar_longitudinal_frequency_cm-1": 1235}, "ground_state": {"method": "r²SCAN", "program": "dft", "energy_above_hull_meV_per_atom": 4, "magnetic_order": "none"}, "notes_on_the_results": {"notes": ["Of the 7.31 that the ions add to the mean permittivity, 0.85 comes from the vibration at 82 cm⁻¹ (kinetic energy 71% Ba and 11% Si) and 0.72 from that at 73 cm⁻¹ (74% Ba and 11% Si). The lowest vibration that adds 0.1 or more is at 59 cm⁻¹ (37% Ca, 23% Si, 17% N and 16% Ba), and adds 0.58. The polar vibrations' mean frequency, weighted by what each adds and taken over inverse squares, is 113 cm⁻¹.", "The lowest optical vibration's kinetic energy is 37% Ca, 23% Si, 17% N and 16% Ba, and the highest one's 73% N and 23% Si."]}, "run_times": {"this_property": ["r²SCAN DFPT Γ-point phonons, permittivity and Born charges with their ground state (32 atoms, 24 k-points, further k-points of its own for the field's response): 4.9 min on 16 vCPUs (Intel Xeon)."]}}